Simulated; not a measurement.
{"formula": "Sc6CuIn5", "space_group": "Cmmm", "property": "plasma frequency and Fermi velocity", "method": {"name": "r²SCAN", "program": "The DFT code and BoltzTraP2 26.3.1", "known_error": "In our tests on 28 metals, its plasma frequencies missed the measured ones by 13% in the median and were mostly too high, most of all in the magnets Fe and FeSn, at 1.7 and 2.6 times the measured."}, "notes": ["BoltzTraP2 interpolated the bands from 972 irreducible k-points. The sums over the Fermi surface are at 300 K, without spin–orbit coupling. The plasma frequency is Drude's, unscreened. All electrons are taken to have one mean free path λ, which isn't calculated. Correlations that make electrons heavier are left out.", "These are the figures of the magnetic order that is given, and can change much with that order."], "caution": "The crystal's structure or ground state is in some doubt; see the notes after the results.", "values": {"plasma_frequency_eV": 3.09, "rms_fermi_velocity_1e5_m_per_s": 4.02, "resistivity_times_mean_free_path_1e-16_ohm_m2": 23.6, "lowest_plasma_frequency_eV": 2.49, "highest_plasma_frequency_eV": 3.45, "resistivity_times_mean_free_path_along_best_axis_1e-16_ohm_m2": 20.5, "resistivity_times_mean_free_path_along_worst_axis_1e-16_ohm_m2": 27.8}, "structure": {"cell": {"a": 4.53, "b": 13.627, "c": 8.335}, "sites": [["Sc", "4k", 0, 0, 0.2396], ["Sc", "8n", 0, 0.336, 0.2439], ["Cu", "2b", 0.5, 0, 0], ["In", "2c", 0.5, 0, 0.5], ["In", "4i", 0, 0.1628, 0], ["In", "4j", 0, 0.167, 0.5]], "relaxed_in": "r²SCAN", "starting_structure": "a calculated one from the Alexandria database"}, "ground_state": {"method": "r²SCAN", "program": "dft", "energy_above_hull_meV_per_atom": 48, "magnetic_order": "antiferromagnetic", "kind_of_order_is_decided_in_this_method": false}, "notes_on_the_results": {"notes": ["The plasma frequency is 3.45 eV along a, 3.25 along b and 2.49 along c, with a root mean square of 3.09. On their own k-mesh, these sums have 0.48 states per eV and atom at the Fermi level.", "The resistivity times λ is 20.5 × 10⁻¹⁶ Ω m² along a, 23.4 along b and 27.8 along c, with a harmonic mean of 23.6.", "The remaining notes are on the crystal's structure and ground state.", "The magnetic order is undecided, since the lowest states are too close to rank with confidence. DFT often gives a metal weak moments that the real one lacks, so this one's may not be real."]}, "run_times": {"this_property": ["r²SCAN single point with band energies, 8 runs (12 atoms, 384 k-points, spin-polarised): from 37 s (bands at 60 k-points) to 1.7 min (bands at 320 k-points) on 16 vCPUs (AMD EPYC), summing to 11 min.", "BoltzTraP2, band interpolation and Boltzmann transport, 4 runs (12 atoms, 18 bands): from 8 s (60 irreducible k-points) to 20 s (972 irreducible k-points) on 4 vCPUs (AMD EPYC), summing to 51 s.", "Together these used 2.9 vCPU-hours."]}}